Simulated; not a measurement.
{"formula": "BaTiO3", "space_group": "Pm-3m", "property": "the cohesive energy, and the share of it that comes from correlation", "method": {"name": "AFQMC on cohesion, starting from the crystal as relaxed in r²SCAN", "program": "Our DFT code; VASP 6.6.1", "as_run": ["Our DFT code calculated the energy by auxiliary-field quantum Monte Carlo (AFQMC) for the structure that r²SCAN relaxed, in a supercell of 10 atoms at one k-point, with a basis made from PBEsol's orbitals. VASP carried it to the infinite crystal by the random-phase approximation (RPA) on Hartree–Fock orbitals."], "by_quantity": ["cohesive energy: AFQMC"], "in_general": "Auxiliary-field quantum Monte Carlo (AFQMC), without a constraint, in a supercell of up to 168 electrons, carried to the infinite crystal by Hartree–Fock and the random-phase approximation (RPA). It leaves out vibrations and spin–orbit coupling. Our DFT code does the random walk, with harder atomic datasets than a ground state's, at their own cutoff. VASP gives Hartree–Fock and the RPA. Our own scripts choose the supercells, extrapolate in the basis and the k-mesh, and add the parts.", "caveats": ["The error is judged from tests against measurements, the walk's noise and the supercell's shape."]}, "notes": ["Our DFT code calculated the energy by auxiliary-field quantum Monte Carlo (AFQMC) for the structure that r²SCAN relaxed, in a supercell of 10 atoms at one k-point, with a basis made from PBEsol's orbitals. VASP carried it to the infinite crystal by the random-phase approximation (RPA) on Hartree–Fock orbitals.", "The error is judged from tests against measurements, the walk's noise and the supercell's shape. Much of it cancels between two forms of one formula, whose corrections have differed by about 0.02 eV per atom in our runs. The walk had 195 orbitals, and was carried to a complete basis by walking with more for each electron in a cell of 5 atoms."], "caution": "Some of these results are doubtful; see the notes after them.", "structure": {"cell": {"a": 3.994}, "sites": [["Ba", "1a", 0, 0, 0], ["Ti", "1b", 0.5, 0.5, 0.5], ["O", "3c", 0, 0.5, 0.5]], "relaxed_in": "r²SCAN", "starting_structure": "a calculated one from the Materials Project"}, "values": {"cohesive_energy_by_AFQMC_in_eV_per_atom": 6.33, "correction_by_AFQMC_to_the_cohesive_energy_in_eV_per_atom": -0.12, "share_of_the_cohesive_energy_that_comes_from_correlation_in_%": 41}, "notes_on_the_results": {"notes": ["Cohesive energy by AFQMC: 6.33 ± 0.08 eV per atom, from free atoms that are calculated in the same way, without zero-point motion.", "r²SCAN itself gives 6.45 eV per atom, so the correction by AFQMC is −0.12 ± 0.08.", "That correction is under twice its error, so it doesn't quite settle whether the two methods disagree.", "On the same structure, Hartree–Fock gives 3.75 eV per atom, and with the RPA's correlation on its orbitals it gives 5.74. The walk adds 0.59 to that, since the RPA overstates the free atoms' correlation more than the crystal's. So correlation gives 41 ± 1% of the cohesive energy.", "In the walk of a free atom of Ti, our DFT code warned that another state lies near, and the error allows 0.3 eV for each such atom."], "on_the_method": {"uncertainty_of_the_calculation": {"cohesive energy": "0.08 eV per atom"}}}, "run_times": {"this_calculation": ["Our DFT code, PBEsol ground state (5 atoms, 4×4×4 k-mesh): 2 s on 4 vCPUs (AMD EPYC).", "Our DFT code, free-projection AFQMC energy with its PBEsol orbitals, 2 runs (1 k-point): 9.2 min (10 atoms, 60 correlated electrons, 195 orbitals, statistical error of 1.9 meV per atom) and 15 min (5 atoms, 30 correlated electrons, 345 orbitals, statistical error of 2.1 meV per atom) on 32 vCPUs (Intel Xeon).", "Our DFT code, free-projection AFQMC energy with its PBEsol orbitals, 2 runs (5 atoms, 1 k-point, 30 correlated electrons): 51 s (98 orbitals, statistical error of 2.0 meV per atom) and 2.9 min (180 orbitals, statistical error of 2.6 meV per atom) on 16 vCPUs (AMD EPYC)."]}}